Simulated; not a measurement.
{"formula": "GaAl3O6", "space_group": "P-1", "property": "point defect", "of": {"defect": "interstitial Al"}, "method": {"name": "DD-RSH-CAM supercell at one k-point, with the atoms relaxed from where r²SCAN left them after a search in PBEsol, and corrected for its size, with r²SCAN's changes of energy in a larger supercell of 240 atoms", "program": "VASP 6.6.1, with our DFT code for the band gap and the permittivities, and pydefect 0.10.1 for the correction", "known_error": "This sort of defect wasn't checked systematically, but donors' levels deeper than 0.1 eV were 0.4 eV from measured ones on average, and anion vacancies' 0.2 eV; those tests had no larger supercell and no relaxation in the hybrid."}, "notes": ["Charges from +3 to +1 were calculated, in a supercell of 120 atoms whose images lie 10.2 Å apart. There, at one mean-value k-point, away from Γ, VASP relaxed 44 defect structures with PBEsol, and then, with r²SCAN, the best at each charge that the defect held. A relaxation stops, often at its first step in the second functional, once it is predicted to gain under 4 meV more in the first or 8 meV in the second, and that gain is counted. One that runs out of steps may have up to 50 meV left. The size correction (after Kumagai and Oba) uses a static permittivity of 8.2 to 9.6 by axis.", "Each charge's spin was chosen in PBEsol, at a k-point that splits degenerate levels, so a higher one may be the true one. Only its likeliest places were calculated, so a lower one may have been missed. Only the nearest neighbours are listed, so longer bonds may be left out.", "In our tests on nine oxides of Zn, Cd or main-group metals, DD-RSH-CAM's gap was always wider than the measured one, by 0.7 eV on average. So this gap may be too wide, and levels may lie nearer one edge or both than is given.", "The remaining notes are on the crystal's structure and ground state.", "The gap in r²SCAN is typically 20 to 30% too narrow, by our tests."], "caution": "Some of these results are doubtful; see the notes after them.", "structure": {"cell": {"a": 5.67, "b": 5.864, "c": 6.13, "alpha": 76.17, "beta": 76.28, "gamma": 89.99}, "sites": [["Ga", "2i", 0.2041, 0.2051, 0.181], ["Al", "2i", 0.2035, 0.7043, 0.1822], ["Al", "2i", 0.3173, 0.0799, 0.6822], ["Al", "2i", 0.3179, 0.579, 0.6813], ["O", "2i", 0.1093, 0.3299, 0.6803], ["O", "2i", 0.1165, 0.8329, 0.6678], ["O", "2i", 0.2577, 0.5078, 0.003], ["O", "2i", 0.2586, 0.9907, 0.0034], ["O", "2i", 0.433, 0.6613, 0.3453], ["O", "2i", 0.4389, 0.1643, 0.3518]], "relaxed_in": "r²SCAN", "starting_structure": "an ordered model of a disordered alloy, made by putting other elements into a structure from the Materials Project or the Crystallography Open Database and relaxing it with the learned potential PET-OMat"}, "values": {"host_band_gap_eV": 7.81, "stable_charges": null, "transition_levels": [{"charges": "+3/+1", "above_valence_band_eV": 5.5, "below_conduction_band_eV": 2.31}, {"charges": "+1/0", "above_valence_band_eV": null, "below_conduction_band_eV": null}]}, "ground_state": {"method": "r²SCAN", "program": "our DFT code", "energy_above_hull_meV_per_atom": 12, "magnetic_order": "none"}, "notes_on_the_results": {"notes": ["VASP then relaxed the perfect cell and three of the defect's structures in DD-RSH-CAM, on the same lattice. The perfect cell's atoms moved by up to 0.04 Å, which gained 0.17 eV, and the defect's structures were given the same moves beforehand. The valence-band top is the perfect cell's highest level, moved by r²SCAN's step from its k-point to the true top. The gap of 7.81 eV is DD-RSH-CAM's by our DFT code on r²SCAN's structure, plus the 0.06 eV by which relaxing widened it at the cell's k-point. DD-RSH-CAM's share of exact exchange falls from 100% at short range to 32% at long range, which is the inverse of the crystal's electronic permittivity, and is half way between at 0.3 Å.", "The study in r²SCAN has these doubts. No charge more negative than +1 was calculated. The defect may rearrange again to take more carriers, so which of those are stable isn't known. The hybrid started only from its structures, so a level beside a charge of 0 isn't settled here either.", "With r²SCAN, VASP also relaxed the states that are stable or nearly so in a larger supercell, of 240 atoms whose images lie 14.1 Å apart, and corrected them likewise. That changed their energies by +0.09 eV at +3, +0.07 eV at +2 and −0.03 eV at +1. DD-RSH-CAM wasn't run in that cell, and its energies at those charges are given the same changes.", "As the Fermi level rises through the gap, the defect's charge seems to go from +3 to +1, then 0. (+3/+1) lies 5.50 eV above the valence-band top and 2.31 eV below the conduction-band bottom. It takes more than one electron at once (negative U), and there the charge +2 lies 0.25 eV higher. (+1/0) is shallow: no supercell had that charge, and a hydrogen-like model with a calculated band mass of 0.38 free-electron masses binds it by roughly 0.066 eV. No negative state was found to be stable in the gap.", "Counting from the valence-band top, the study from r²SCAN's energies, in HSE06's gap of 5.8 eV, has (+3/+1) at 3.93 eV; (+1/0) shallow, about 0.066 eV from the conduction-band bottom by a hydrogen-like model. That puts (+3/+1) 1.84 eV below HSE06's conduction-band bottom. Not all of that study's levels are settled.", "At a charge of +3, it has 4 O at 1.75 to 1.83 Å, and one Ga atom has moved 1.6 Å away from it. At a charge of +1, it has 4 O at 1.76 to 1.90 Å, and one Ga atom has moved 1.5 Å away from it.", "The defect's own relaxation in DD-RSH-CAM gained 0.39 eV at +3, 0.16 eV at +2 and 0.14 eV at +1.", "The following capture's numbers are only for information, and aren't settled, since one of its two states isn't counted as stable. At a charge of +1 the defect can capture a hole from the valence-band top, which frees 5.25 eV. The atoms then move, by 2.1 amu^½ Å in mass-weighted distance, and give 1.68 eV to phonons, so the emission peaks at 3.57 eV. Of that relaxation, 0.40 eV is the correction for the cell's size, mostly for the ions' polarisation beyond it. The motion and its forces are only those within the cell. By the forces that set off that motion, the phonons' mean energy is 86 meV, and so the Huang–Rhys factor is 20. That makes the band 0.89 eV wide at half its height in the cold, and 0.93 eV at 300 K. The two states' parabolas cross 1.9 eV up, which is the classical barrier to capture without light. Any error in DD-RSH-CAM's gap passes into these energies. This capture is at the level (+2/+1), 5.25 eV above the valence-band top and 2.56 eV below the conduction-band bottom. That isn't among the levels above, since the state at a charge of +2 misses being stable by 0.25 eV where it comes nearest. In that state, with one unpaired electron and 46% of the atoms' spin on one Ga, it has 5 O at 1.76 to 2.13 Å, and one Ga atom has moved 1.5 Å away from it.", "No run was made at a charge of 0, so a deeper state there isn't ruled out. No run was made at a negative charge, since the search stops where PBEsol shows no level of the defect's own for more electrons, so such a state isn't ruled out. No search was made for a distortion that traps its electron on the host's atoms, and one so light is taken to stay free."]}, "run_times": {"this_property": ["Our DFT code, r²SCAN DFPT permittivity and Born charges with their ground state (20 atoms, 48 k-points, further k-points of its own for the field's response): 11 s on 16 vCPUs (AMD EPYC).", "Our DFT code, RPA@r²SCAN dielectric matrix at one q-point with its ground state (20 atoms, 4 k-points, 801 empty bands, 150 eV screening cutoff): 9 s on 16 vCPUs (AMD EPYC).", "Our DFT code, DD-RSH-CAM single point (20 atoms, 36 k-points): 37 s on 16 vCPUs (AMD EPYC).", "Our DFT code, DD-RSH-CAM's screened stand-in single point with band energies (20 atoms, 36 k-points, bands at 6 k-points): 1.8 min on 16 vCPUs (Intel Xeon).", "Our DFT code, r²SCAN single point (20 atoms, 48 k-points): 9 s on 4 vCPUs (Intel Xeon 6975P-C).", "Our DFT code, HSE06 single point with band energies (20 atoms, 36 k-points, bands at 6 k-points): 82 s on 16 vCPUs (AMD EPYC).", "Our DFT code, r²SCAN single point with band energies (20 atoms, 100 k-points, bands at 4 k-points): 10 s on 4 vCPUs (AMD EPYC 9R45).", "Our DFT code, r²SCAN DFPT Γ-point phonons, permittivity and Born charges with their ground state (20 atoms, 48 k-points, further k-points of its own for the field's response): 4 s on one H100 GPU.", "pydefect, finite-size charge corrections, 56 runs: 2 to 4 s each on 4 vCPUs, summing to 2.3 min.", "Its runs, timed or not, include those on the perfect crystal, and the semilocal search for the defect's structures."]}}